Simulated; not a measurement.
{"formula": "BaRh2", "space_group": "Fd-3m", "property": "magnetocrystalline anisotropy and orbital moments", "method": {"name": "r²SCAN with spin–orbit coupling, by second variation with a local stand-in for r²SCAN's exchange–correlation kernel in the spins' response", "program": "dft", "known_error": "We haven't tested its orbital moments against measurements."}, "notes": ["Orbital moments are means over a site's atoms, within atomic spheres, in second variation, and positive where parallel to the atom's spin.", "The finest k-mesh has 343 points, with 77 empty bands and a smearing of 0.1 eV.", "The remaining notes are on the crystal's structure and ground state.", "A real form can lie above another if it is made at high pressure or temperature. DFT can also misrank two forms, as r²SCAN puts rutile above anatase, and hcp Co above bcc."], "caution": "The crystal's structure or ground state is in some doubt; see the notes after the results.", "values": {"anisotropy_constant_MJ_per_m3": null, "spin_magnetisation_T": 0.11, "orbital_moments_μB": {"spins along a": {"Rh": 0.043}}}, "structure": {"origin_choice": 2, "cell": {"a": 7.859}, "sites": [["Ba", "8a", 0.125, 0.125, 0.125], ["Rh", "16d", 0.5, 0.5, 0.5]], "relaxed_in": "r²SCAN", "starting_structure": "a calculated one from the Materials Project"}, "ground_state": {"method": "r²SCAN", "program": "dft", "energy_above_hull_meV_per_atom": 42, "magnetic_order": "ferromagnetic"}, "notes_on_the_results": {"notes": ["Spin–orbit coupling is added to the collinear state by second variation. In r²SCAN the spin moments within atomic spheres are Rh 0.29 μB.", "The crystal and its order are cubic, so to second order in the coupling no direction is favoured. The fourth-order constant that is left isn't calculated. In a metal it is usually some hundredths of a MJ/m³, but can be much more where an atom has a large orbital moment.", "The remaining notes are on the crystal's structure and ground state.", "The crystal lies 42 meV per atom above another structure of this formula, one from our own calculations in space group P4_332.", "DFT often gives a metal weak moments that the real one lacks, so this one's may not be real."]}, "run_times": {"this_property": ["r²SCAN single point with force-theorem magnetic anisotropy (6 atoms, 7×7×7 k-mesh, spin-polarised): 31 s on 4 vCPUs (Intel Xeon)."]}}